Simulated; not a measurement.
{"formula": "PbAl2GeO6", "space_group": "C2/c", "property": "refractive index and optical absorption", "method": {"name": "r²SCAN by independent particles, moved to HSE06's gap, without excitons, local fields, phonons or spin–orbit coupling", "program": "dft", "known_error": "In our tests on 54 crystals with direct gaps over 1.2 eV, it missed the refractive index measured below the gap by 3% on average, while Abbe numbers were about a quarter too high, and absorption near the edge was often only half the measured."}, "notes": ["If p, d or f levels of Pb form a band edge, spin–orbit coupling mixes them, which can brighten a weak or forbidden transition, though not one that parity forbids, and can shrink the spread between polarisations.", "The onsets share the error of HSE06's gap. In our tests on 56 compounds of Tl, Pb or Bi, HSE06 without spin–orbit coupling missed the measured gap by 0.5 eV on average, and was usually too wide.", "Coordinates of k are in the reciprocal axes of the conventional cell.", "The remaining notes are on the crystal's structure and ground state.", "The gap in r²SCAN is typically 20 to 30% too narrow, by our tests.", "With spin–orbit coupling a gap in r²SCAN is usually too narrow, so it needn't be nearer the real one than the gap without."], "caution": "Some of these results are doubtful; see the notes after them.", "structure": {"cell": {"a": 9.571, "b": 11.131, "c": 5.62, "beta": 109.66}, "sites": [["Pb", "4e", 0, 0.1502, 0.25], ["Al", "8f", 0.2401, 0.0798, 0.8488], ["Ge", "4e", 0, 0.6984, 0.25], ["O", "8f", 0.0743, 0.3739, 0.0375], ["O", "8f", 0.1369, 0.208, 0.7041], ["O", "8f", 0.1849, 0.0243, 0.097]], "relaxed_in": "r²SCAN", "starting_structure": "a calculated one from the Alexandria database"}, "values": {"refractive_index_at_long_wavelengths": 1.81, "electronic_permittivity": 3.27, "refractive_index_at_589_nm": 1.84, "refractive_index_at_589_nm_by_polarisation": {"nearly perpendicular to the bc plane": 1.82, "along b": 1.83, "at 9° from c": 1.89}, "birefringence_at_long_wavelengths": 0.067, "birefringence_at_589_nm": 0.07, "abbe_number": 33, "onset_of_direct_absorption_at_1_per_μm_eV": 5.18, "onset_above_band_gap_eV": 0.07, "onset_of_direct_absorption_at_10_per_μm_eV": 5.55, "direct_absorption_at_589_nm_per_μm": 0, "efficiency_of_an_ideal_solar_cell_0.5_μm_thick_by_direct_absorption_percent": 0.0}, "ground_state": {"method": "r²SCAN", "program": "dft", "energy_above_hull_meV_per_atom": 75, "magnetic_order": "none"}, "notes_on_the_results": {"notes": ["Every transition is moved up by 0.84 eV, which makes the least direct gap 5.18 eV, as in HSE06. The band gap in HSE06 is 5.11 eV, and without phonons nothing is absorbed between the two.", "The transition across r²SCAN's least direct gap, at the zone-boundary point k = (0.5, 0.5, 0), is weak: its Kane energy 2|p|²/m is 0.84 eV, as a mean over polarisations. The first transition at that point whose mean Kane energy is 1 eV or more lies 1.06 eV higher.", "Some polarisation reaches 1 per μm at 5.18 eV, and at 5.40 eV all of them do, a spread of 0.22 eV. The first polarisation lies nearly perpendicular to the bc plane and the last nearly perpendicular to the ab plane, 84° apart.", "Up to 12 eV, the mean ε₂, smoothed by 0.1 eV, has a peak of 4.4 at 7.6 eV.", "Spin–orbit coupling, which is left out, narrows the least direct gap by 0.47 eV, and may move the onsets by as much."]}, "run_times": {"this_property": ["HSE06 single point with band energies (20 atoms, 24 k-points, bands at 6 k-points): 29 s on 16 vCPUs (Intel Xeon).", "r²SCAN single point with independent-particle optics (20 atoms, 60 k-points, 30-point k-mesh for the optics, 131 bands, k·p interpolation between the k-points): 1.7 min on 4 vCPUs (Intel Xeon).", "r²SCAN single point with independent-particle optics (20 atoms, 60 k-points, 1 k-point for the optics, 35 empty bands): 44 s on 4 vCPUs (Intel Xeon).", "Together these used 17 vCPU-minutes."]}}